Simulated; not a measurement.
{"property": "how strain changes a hop's barrier", "host": "zinc-blende AlAs", "formula": "AlAs", "defect": "an interstitial Ru", "symbol": "Ru_i", "method": "Plane-wave PAW DFT, in a supercell of 256 sites with one k-point away from Γ, Gaussian smearing of 0.01 eV and no symmetry, at 0 K and without vibrations, dispersion or spin–orbit coupling. The starts are the lowest form and the highest saddle of the lowest path for long-range travel that a search with elastic bands had found in r²SCAN, without strain and with an older build. r²SCAN relaxed the atoms to 0.005 eV/Å without strain, and to 0.01 at each strain of the series. The saddle, to twice those forces, came from a minimum-mode search that tested its curvature and order once but not its ends, and was mostly followed by relaxations across that mode and our own Newton steps along it. HSE06, PBEsol and DD-r²SCAN each moved the atoms again, without strain. Each method has its own lattice and elastic constants, and its cutoff's middle is 450 eV in r²SCAN, 390 eV in HSE06, 390 eV in PBEsol and 450 eV in DD-r²SCAN. DD-r²SCAN is a dielectric-dependent global hybrid on r²SCAN, whose 12.1% of exact exchange is the inverse of r²SCAN's optical permittivity. Each relaxed cell was searched for lower electronic states. A strained one starts from the unstrained structure and magnetic order, so another form may come lower under strain. Dipoles come from the stress less the perfect supercell's, averaged over the defect's own symmetry. Charged formation energies have Kumagai and Oba's correction, with r²SCAN's static permittivity and its slope in the strain. Their dipoles take the band edge's own slope, in place of the program's estimated offset. A barrier is a plain difference of energies.", "known_error": "This kind missed its check against measurements. The main methods missed five measured migration volumes, all small, by 93% of their mean size on average. Only one was in a host with a gap, germanium, where r²SCAN has the right sign but over twice the size. No saddle's anisotropy was checked. A migration volume can depend on the supercell's size, mostly in oxides and Ge. In r²SCAN a larger supercell changed 13 of 77 migration volumes by over 10% and 0.5 Å³, with a median of 19% among those. Ten of them were among the 32 in oxides, and two among the five in Ge.", "definitions": "Strain and stress are positive in tension. The conventional cell's a lies along x and its b in the plane of x and y, and tensors are listed as xx, yy, zz, yz, xz and xy. The elastic dipole is minus the formation energy's slope in the strain, with the atoms' chemical potentials fixed. The relaxation volume is that energy's slope in the pressure, where 1 Å³ is 6.24 meV/GPa. It's the crystal's change of volume at a fixed number of sites. An atom's listed neighbours are only its nearest, and may leave out bonds that are over about a tenth longer. A charged defect's values depend on where its electrons go, and have the Fermi level tied to the valence band's top unless they name the conduction band. Where a strain splits either edge, dipoles and slopes take its mean. The barrier is the saddle's energy over the lowest form's, which needn't lie beside it, and leaves out the defect's formation. The migration dipole is the saddle's less the mean over the lowest form's orientations, and a positive migration volume means that pressure raises the barrier. Under biaxial strain the crystal is a film on the named plane with a free face, and under uniaxial stress a bar along the named direction with free sides, both by linear elasticity. Planes or directions that are alike in r²SCAN are listed apart where another method tells them apart. They may be alike only by chance. Otherwise that method's state has less symmetry, or a slight distortion was averaged away in r²SCAN, and then which of them is singled out is arbitrary. Slopes are for the printed orientation under each equivalent plane or direction. The series takes at each sign the one that lowers the energy most, as if the defect could turn, and does so for the form and the saddle separately, so it gives the easiest copy of this hop, which needn't be enough for long-range travel. The barrier's slopes hold only while a strain splits the lowest form's orientations by less than kT.", "notes": ["By the search, a change of spin on the way could lower the barrier.", "This charge needn't be the stable one at a given Fermi level.", "In r²SCAN the program doubted the state or energy of the saddle (changed_orbitals).", "PBEsol has no value for the saddle, since its spin was shared out differently.", "In r²SCAN the search for lower electronic states lowered the saddle by 0.08 eV, and the values are for that lower state.", "At a volume change of -1.5% in r²SCAN, the saddle may have changed its form, as an atom moved 0.16 Å, its spin moved and its energy is 64 meV lower than the stresses account for.", "At a volume change of -1.5% in r²SCAN, the search took the saddle to another electronic state, 0.02 eV lower.", "At some strains the program doubted the state or energy of the saddle (lower_energy_magnetic_state).", "In r²SCAN the migration volume is 11.2 Å³ by the energies at the two pressures, against 15.6 by the stress, so it's unsure or changes quickly with the volume."], "host_crystal": {"space_group": "F-43m", "a_b_c_Å": {"r²SCAN": [5.679, 5.679, 5.679], "HSE06": [5.683, 5.683, 5.683], "PBEsol": [5.674, 5.674, 5.674], "DD-r²SCAN": [5.668, 5.668, 5.668]}, "volume_per_atom_Å3": {"r²SCAN": 22.89, "HSE06": 22.94, "PBEsol": 22.84, "DD-r²SCAN": 22.76}, "bulk_modulus_GPa": {"r²SCAN": 76, "HSE06": 76, "PBEsol": 72, "DD-r²SCAN": 78}, "elastic_constants_in_r²SCAN_GPa": {"C11": 116, "C12": 55, "C44": 58}, "band_gap_eV": {"r²SCAN": 1.81, "HSE06": 2.09, "PBEsol": 1.34, "DD-r²SCAN": 2.34}, "gap_under_pressure_meV_per_GPa": {"r²SCAN": -19.6, "HSE06": -21.4, "PBEsol": -23.3, "DD-r²SCAN": -18.2}}, "lowest_form": {"charge": 2, "net_spin_μB": 0, "structure_in_r²SCAN": {"point_group_within_0.04_Å": "-43m", "in_words": "One Ru lies between the sites, with 4 Al at 2.60 Å and 6 As at 2.79 Å.", "nearest_atoms_Å": ["Ru 0.00 0.00 0.00", "Al 1.50 -1.50 1.50", "Al -1.50 1.50 1.50", "Al -1.50 -1.50 -1.50", "Al 1.50 1.50 -1.50", "As -2.79 0.00 0.00", "As 0.00 -2.79 0.00", "As 2.79 0.00 0.00", "As 0.00 2.79 0.00", "As 0.00 0.00 2.79", "As 0.00 0.00 -2.79"]}, "Bader_charges_and_volumes_in_r²SCAN": "Ru -0.38 e and 19.5 Å³; the perfect host's Al +2.11 e and 7.2 Å³; the perfect host's As -2.11 e and 38.6 Å³", "elastic_dipole_eV": {"r²SCAN": [0.3, 0.3, 0.3, 0.0, 0.0, 0.0], "HSE06": [-0.2, -0.2, -0.2, 0.0, 0.0, 0.0], "PBEsol": [-0.3, -0.3, -0.3, 0.0, 0.0, 0.0], "DD-r²SCAN": [0.0, 0.0, 0.0, 0.0, 0.0, 0.0]}, "relaxation_volume_Å3": {"r²SCAN": 0.7, "HSE06": -0.4, "PBEsol": -0.6, "DD-r²SCAN": 0.0}, "relaxation_volume_with_the_Fermi_level_at_the_conduction_band_Å3": {"r²SCAN": -5.6, "HSE06": -7.3, "PBEsol": -8.1, "DD-r²SCAN": -5.8}}, "saddle": {"charge": 2, "net_spin_μB": 0, "structure_in_r²SCAN": {"point_group_within_0.04_Å": "1", "in_words": "One Ru lies between the sites, with 1 As at 2.31 Å, 2 Al at 2.42 to 2.52 Å, 2 As at 2.60 to 2.63 Å and 1 Al at 2.79 Å. The host's other largest moves are Al by 0.43 Å. The largest moments, in μB, are 0.31 on Ru.", "nearest_atoms_Å": ["Ru 0.00 0.00 0.00", "As -0.30 2.21 -0.58", "Al -2.02 0.49 1.25", "Al 1.18 0.48 -2.18", "As -0.29 -0.88 2.43", "As 2.47 -0.80 -0.44", "Al 1.08 -2.40 0.95"]}, "Bader_charges_and_volumes_in_r²SCAN": "Ru -0.64 e and 23.1 Å³", "elastic_dipole_eV": {"r²SCAN": [5.7, 8.4, 9.1, 0.5, 0.8, -0.1], "HSE06": [4.4, 8.3, 9.2, 0.6, 0.6, -0.5], "DD-r²SCAN": [6.1, 8.7, 8.9, 0.3, 0.6, 0.0]}, "relaxation_volume_Å3": {"r²SCAN": 16.3, "HSE06": 15.5, "DD-r²SCAN": 16.2}, "relaxation_volume_with_the_Fermi_level_at_the_conduction_band_Å3": {"r²SCAN": 10.0, "HSE06": 8.6, "DD-r²SCAN": 10.4}}, "hop": {"largest_moves_between_its_ends": "Ru by (1.1, 1.1, 1.1) Å", "barrier_eV": {"r²SCAN": 2.28, "HSE06": 2.32, "DD-r²SCAN": 2.34}, "migration_dipole_eV": {"r²SCAN": [5.4, 8.0, 8.7, 0.5, 0.8, -0.1], "HSE06": [4.6, 8.5, 9.4, 0.6, 0.6, -0.5], "DD-r²SCAN": [6.1, 8.7, 8.9, 0.3, 0.6, 0.0]}, "migration_volume_Å3": {"r²SCAN": 15.6, "HSE06": 15.9, "DD-r²SCAN": 16.2}, "slopes_of_the_barrier": {"meV_per_%_of_biaxial_strain": {"(0 0 1)": {"r²SCAN": -51, "HSE06": -42, "DD-r²SCAN": -64}, "(0 1 0)": {"r²SCAN": -65, "HSE06": -59, "DD-r²SCAN": -67}, "(1 0 0)": {"r²SCAN": -117, "HSE06": -135, "DD-r²SCAN": -118}}, "meV_per_%_of_strain_under_uniaxial_stress": {"[1 1 0]": {"r²SCAN": -24, "HSE06": -15, "DD-r²SCAN": -32}, "[1 -1 0]": {"r²SCAN": -26, "HSE06": -26, "DD-r²SCAN": -31}, "[1 0 -1]": {"r²SCAN": -23, "HSE06": -23, "DD-r²SCAN": -27}, "[0 1 1]": {"r²SCAN": -62, "HSE06": -72, "DD-r²SCAN": -61}, "[0 1 -1]": {"r²SCAN": -53, "HSE06": -60, "DD-r²SCAN": -54}, "[1 0 1]": {"r²SCAN": -40, "HSE06": -35, "DD-r²SCAN": -39}}}, "classical_rates_with_an_assumed_prefactor_of_1e13_per_s": {"at_400_°C": {"log10_of_hops_per_s": {"r²SCAN": -4.0, "HSE06": -4.4, "DD-r²SCAN": -4.5}, "factor_at_1_GPa_of_pressure": {"r²SCAN": 0.19, "HSE06": 0.18, "DD-r²SCAN": 0.18}, "range_of_the_methods_in_decades": 0.5}}}, "agreement_of_the_methods": "Each of the defect's volumes and slopes has 3 to 4 methods. Of the 14 that aren't close to zero, they differ on the sign of 1 (the volume of the lowest form), and their range is a median 15% of the largest size.", "series_in_r²SCAN": {"hydrostatic_pressure": {"volume_change_%": [-1.5, 0.0, 1.5], "pressure_GPa": [1.17, 0.0, -1.1], "lowest_form": {"mean_distance_from_Ru_to_its_4_nearest_Al_Å": [2.591, 2.597, 2.604]}, "saddle": {"mean_distance_from_Ru_to_its_1_nearest_As_Å": [2.341, 2.308, 2.313]}, "barrier_eV": [2.324, 2.275, 2.166]}, "biaxial_strain_on_(0 0 1)_unless_another_is_named": {"strain_%": [-2.0, -1.0, 0.0, 1.0, 2.0], "stress_GPa": [-2.55, -1.23, 0.0, 1.15, 2.24], "volume_change_per_unit_strain": 1.05, "lowest_form": {"mean_distance_from_Ru_to_its_4_nearest_Al_Å": [2.588, 2.593, 2.597, 2.602, 2.607]}, "saddle": {"plane": ["(0 0 1)", "(0 0 1)", null, "(1 0 0)", "(1 0 0)"], "mean_distance_from_Ru_to_its_1_nearest_As_Å": [2.276, 2.287, 2.308, 2.292, 2.286]}, "barrier_eV": [2.323, 2.31, 2.275, 2.141, 1.989]}, "uniaxial_stress_along_[1 1 0]_unless_another_is_named": {"strain_%": [-1.0, 0.0, 1.0], "stress_GPa": [-1.2, 0.0, 1.15], "volume_change_per_unit_strain": 0.52, "lowest_form": {"mean_distance_from_Ru_to_its_4_nearest_Al_Å": [2.595, 2.597, 2.6]}, "saddle": {"direction": ["[1 1 0]", null, "[0 1 1]"], "mean_distance_from_Ru_to_its_1_nearest_As_Å": [2.287, 2.308, 2.296]}, "barrier_eV": [2.289, 2.275, 2.205]}}, "run_times": ["r²SCAN relaxation and search for lower states of the perfect supercell, in the DFT code (256 atoms): 180 s on 32 vCPUs (AMD EPYC).", "r²SCAN relaxation and search for lower states, in the DFT code (257 atoms): 618 s on 32 vCPUs (AMD EPYC 9755).", "r²SCAN relaxations and searches for lower states under strain of the perfect supercell, in the DFT code, 5 runs (256 atoms): 497 to 1,058 s each on 32 vCPUs (AMD EPYC, AMD EPYC 9755, Intel Xeon).", "r²SCAN relaxations and searches for lower states under strain, in the DFT code (257 atoms): 4,374 s on 32 vCPUs (Intel Xeon 6975P-C).", "r²SCAN saddle search and search for lower states, in the DFT code (257 atoms): 8,966 s on 32 vCPUs (Intel Xeon 6975P-C).", "r²SCAN saddle searches and searches for lower states under strain, in the DFT code (257 atoms): 21,151 s on 32 vCPUs (Intel Xeon 6975P-C).", "HSE06 relaxation and search for lower states of the perfect supercell, in the DFT code (256 atoms): 62 s on one H200.", "HSE06 relaxation and search for lower states, in the DFT code (257 atoms): 85 s on one H100.", "HSE06 saddle search and search for lower states, in the DFT code (257 atoms): 285 s on one H100.", "PBEsol relaxation and search for lower states of the perfect supercell, in the DFT code (256 atoms): 256 s on 16 vCPUs (AMD EPYC).", "PBEsol relaxation and search for lower states, in the DFT code (257 atoms): 458 s on 16 vCPUs (Intel Xeon 6975P-C).", "PBEsol saddle search and search for lower states, in the DFT code (257 atoms): 11,171 s on 16 vCPUs (Intel Xeon Platinum 8488C).", "DD-r²SCAN relaxation and search for lower states of the perfect supercell, in the DFT code (256 atoms): 93 s on one H100.", "DD-r²SCAN relaxation and search for lower states, in the DFT code (257 atoms): 165 s on one H100.", "DD-r²SCAN saddle search and search for lower states, in the DFT code (257 atoms): 302 s on one H100."]}